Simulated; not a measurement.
{"molecule": "SiMeI2", "what": "The cross section and rate for the ionisation of diiodo(methyl)silicon by electrons, with its polarisability, in the gas", "formula": "CH3I2Si", "ligands": {"Me": "methyl"}, "about": "Each species is calculated as one molecule in vacuum, in its lowest form found. Molecules are chosen to fill series, and some have never been made.", "series": ["The ions of MMeI2, in the gas", "The ions of SiI2X, in the gas", "The ions of SiMeX2, in the gas", "The ions of SiMeₙI2, in the gas", "The ions of SiMe₃₋ₙIₙ, in the gas", "The ions of SiMeIₙ, in the gas"], "method": {"structure": "The lowest form found of the neutral, a doublet, from starts that the learned potential OrbMol-v2 proposed. It was relaxed in ωB97X-D3(BJ), in PySCF.", "cross_section": "The binary-encounter-Bethe (BEB) model of Kim and Rudd (Phys. Rev. A 50, 3954), a formula with no fitted constant, on the binding and kinetic energies of Hartree–Fock orbitals from PySCF 2.15.1. Those are in def2-TZVP. The level with the largest share (90%) of the orbital that ωB97X-D3(BJ)'s ion lacks is moved to ωB97M-V's vertical ionisation energy, as is any that lies above that, and the others keep Hartree–Fock's energies, which are often too deep. The rates depend strongly on those levels, so they're rougher than the peak. It's the total over all the ions that a collision gives, but leaves out excitation followed by autoionisation. Orbitals of like energies are listed together. Atoms beyond Ne have that basis uncontracted, and SBKJC core potentials, after Huo and Kim (Chem. Phys. Lett. 319, 576). Ionisation from those cores is left out.", "on_G₀W₀'s_levels": "The same sum, on ωB97X-D3(BJ)'s orbitals in that basis, with their binding energies from PySCF's G₀W₀ (density-fitted, by analytic continuation), and with no level moved. Each estimates a band of the photoelectron spectrum, without spin–orbit coupling, though beyond about 20 eV a real band often breaks up into satellites. Levels that DFT puts deeper than 40 eV only keep DFT's energies, and are marked so. A level's make-up is Löwdin's, in the free atoms' orbitals. Each spin has levels of its own, which only roughly stand for the ion's multiplets.", "dipole_and_polarisability": "ωB97M-V without its VV10 term, in PySCF, with all electrons in x2c-TZVPPall and diffuse functions. The polarisability is the electronic part alone, from the dipole in small static fields."}, "checks_against_measurements": ["On 13 measured peak cross sections of main-group molecules (etchants, CO2 and halides of Si, Ga, Ge and Sn), BEB on Hartree–Fock's levels is off by a mean of 1.54 Å² (20.6%), and it misses the limits that were set beforehand (20% in values, 50% in their differences, and 85% of those with the right sign). Its mean signed error is -9.8%, and its largest is 3.71 Å². Its differences between related molecules are 38% off, and 10 of the 11 that are clearly not zero have the right sign. On those 13, BEB on G₀W₀'s levels is off by 22.7%, and misses the limits too. On 7 more (alcohols, oxides of nitrogen and C2H2), which are too few to judge, the two are off by 12.5% and 20.6%, or 16.1% and 19.5% with a rough value for SiMe4.", "The rates, and the cross sections away from the peak, aren't checked.", "On 240 measured photoelectron bands up to 20 eV, of 50 small closed-shell molecules with no metal (matched in order), G₀W₀ is off by a mean of 0.24 eV (1.6%) and at most 1.0 eV, which passes the limit of 3% that was set beforehand. On 58 measured first bands of closed shells, many with heavy atoms, G₀W₀ is off by a mean of 0.15 eV (1.3%) and at most 0.5 eV, which passes the limit of 3% that was set beforehand. Radicals' aren't checked.", "On 16 measured polarisabilities (of hydrides, halides, three metallocenes and OsO4), ωB97M-V is off by a mean of 0.31 Å³ (3.6%), which passes the limit of 6% that was set beforehand, as do its trends. It had no case like this one, so this counts as unchecked."], "vertical_ionisation_energy_eV": {"ωB97M-V": 7.79, "PBE0-D3(BJ)": 7.85, "r²SCAN-D4": 7.84, "B2GP-PLYP-D3(BJ)": 7.76, "CCSD(T)": 7.78}, "Hartree–Fock_orbitals_[binding_eV,kinetic_eV,electrons]": [[8.8, 15.9, 1, "moved to the ionisation energy"], [10.0, 14.0, 2], [10.2, 13.1, 1], [10.5, 13.9, 2], [10.5, 14.8, 1], [10.9, 12.3, 1], [11.7, 12.4, 1], [12.1, 14.7, 1], [12.4, 14.7, 1], [12.7, 18.6, 1], [13.2, 20.0, 1], [16.0, 24.8, 4], [16.7, 15.6, 1], [17.8, 14.2, 1], [24.3, 10.4, 2], [24.9, 13.4, 2], [26.7, 27.4, 2], [305.7, 435.9, 2]], "BEB_cross_section_Å²": {"8 eV": 0.0359, "10 eV": 0.403, "12 eV": 1.81, "15 eV": 4.69, "20 eV": 8.82, "30 eV": 13.6, "50 eV": 16.4, "70 eV": 16.3, "100 eV": 14.9, "200 eV": 10.9, "500 eV": 6.02, "1000 eV": 3.55}, "its_peak": {"eV": 56, "Å²": 16.5}, "BEB_rate_coefficient_for_Maxwellian_electrons_m³_per_s": {"kT = 2 eV": {"value": 9.4e-16, "with_the_methods'_highest_and_lowest_ionisation_energies": [9.2e-16, 9.5e-16]}, "kT = 3 eV": {"value": 6.2e-15, "with_the_methods'_highest_and_lowest_ionisation_energies": [6.2e-15, 6.3e-15]}, "kT = 5 eV": {"value": 3.4e-14, "with_the_methods'_highest_and_lowest_ionisation_energies": [3.3e-14, 3.4e-14]}, "kT = 10 eV": {"value": 1.5e-13, "with_the_methods'_highest_and_lowest_ionisation_energies": [1.4e-13, 1.5e-13]}}, "on_G₀W₀'s_levels": {"G₀W₀_levels_[binding_eV,kinetic_eV,electrons,make-up]": [[8.2, 16.4, 1, "40% I 5p, 38% Si 3p"], [9.6, 14.2, 2, "99% I 5p"], [9.9, 13.4, 1, "99% I 5p"], [10.1, 13.5, 1, "99% I 5p"], [10.1, 15.5, 2, "88% I 5p"], [10.5, 12.4, 1, "86% I 5p"], [11.0, 12.6, 1, "72% I 5p, 21% Si 3p"], [11.6, 15.1, 1, "71% I 5p"], [11.8, 15.2, 1, "71% I 5p"], [12.1, 18.9, 1, "38% I 5p, 31% C 2p"], [12.3, 19.9, 1, "35% C 2p, 33% I 5p"], [14.9, 24.9, 4, "58% C 2p, 34% H 1s"], [15.6, 15.0, 1, "31% Si 3s, 26% I 5p"], [16.1, 14.3, 1, "36% Si 3s, 23% I 5p"], [21.1, 10.6, 2, "86% I 5s"], [21.9, 20.9, 2, "49% I 5s, 22% C 2s"], [23.0, 20.9, 1, "30% C 2s, 29% I 5s"], [23.1, 20.3, 1, "30% I 5s, 28% C 2s"], [279.8, 435.5, 2, "99% C 1s", "DFT's"]], "BEB_cross_section_Å²": {"10 eV": 0.377, "12 eV": 2.12, "15 eV": 5.28, "20 eV": 9.83, "30 eV": 15.1, "50 eV": 17.9, "70 eV": 17.6, "100 eV": 16.1, "200 eV": 11.7, "500 eV": 6.43, "1000 eV": 3.79}, "its_peak": {"eV": 56, "Å²": 18.0}, "BEB_rate_coefficient_for_Maxwellian_electrons_m³_per_s": {"kT = 2 eV": 1e-15, "kT = 3 eV": 6.9e-15, "kT = 5 eV": 3.8e-14, "kT = 10 eV": 1.6e-13}, "agreement": "Its first level, at 8.18 eV, is 4% above ωB97M-V's vertical ionisation energy without its spin–orbit shift. Its peak is 9% above that on Hartree–Fock's levels, and its rate at kT = 3 eV is 12% above theirs."}, "in_ωB97M-V": {"dipole_moment_D": 1.74, "mean_polarisability_Å³": 17.2}, "atoms_in_ωB97X-D3(BJ)_Å": "Si 0.000 0.000 0.000; C 1.319 1.243 -0.463; H 1.119 2.199 0.025; H 2.302 0.877 -0.156; H 1.317 1.389 -1.546; I -2.160 0.842 -0.700; I 0.468 -2.105 -1.102", "run_times": ["ωB97X-D3(BJ) relaxations of a neutral species, with its vibrations, and its single points in four functionals and with spin–orbit coupling, and its ions at that structure, its Hartree–Fock orbitals and its dipole in small fields, in PySCF (7 atoms): 631 s on 8 vCPUs (AMD EPYC).", "ωB97X-D3(BJ) single points of a neutral and its cation, with the neutral's Hartree–Fock orbitals and G0W0 levels, in PySCF (7 atoms): 59 s on 4 vCPUs (AMD EPYC)."]}